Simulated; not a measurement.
{"formula": "Cu2O3", "space_group": "Fdd2", "property": "point defect", "of": {"defect": "F on O's site", "site": ["O", "8a", 0, 0, 0.0763]}, "method": {"name": "DD-RSH-CAM supercell at one k-point, with the atoms held where r²SCAN left them after a search in PBEsol, and corrected for its size", "program": "VASP 6.6.1, with our DFT code for the band gap and the permittivities, and pydefect 0.10.1 for the correction", "known_error": "Seventeen donors' levels were 0.19 eV from measured ones on average, but the six deeper than 0.1 eV were 0.4 off and the worst 1.7."}, "caution": "Some of these results are doubtful; see the notes after them.", "values": {"stable_charges": null, "transition_levels": null}, "structure": {"cell": {"a": 9.577, "b": 11.875, "c": 3.446}, "sites": [["Cu", "16b", 0.1165, 0.2031, 0], ["O", "8a", 0, 0, 0.0763], ["O", "16b", 0.018, 0.3318, 0.1223]], "relaxed_in": "r²SCAN", "starting_structure": "a calculated one from the Alexandria database"}, "ground_state": {"method": "r²SCAN", "program": "our DFT code", "energy_above_hull_meV_per_atom": 73, "magnetic_order": "none"}, "notes_on_the_results": {"notes": ["Those differ slightly, which adds to the error of any difference between the runs, and can by itself fail a check.", "Charges from +1 to −1 were calculated, in a supercell of 80 atoms whose images lie 9.6 Å apart. There, at one mean-value k-point, away from Γ, VASP relaxed ten defect structures with PBEsol, and then, with r²SCAN, the best at each charge that the defect held. A relaxation stops, often at its first step in the second functional, once it is predicted to gain under 4 meV more in the first or 8 meV in the second, and that gain is counted. One that runs out of steps may have up to 50 meV left. The size correction (after Kumagai and Oba) uses a static permittivity of 11.3 to 17.8 by axis, from our DFT code's perturbation theory with r²SCAN. That functional gives this crystal a direct gap of only 0.42 eV, so the permittivity is a rough one, from a coarse k-mesh that avoids the points of high symmetry. Of two sites it is on the one that is lowest at a charge of +1, by 0.55 eV in PBEsol. Its other charges were started only there, and on another site its levels may differ.", "VASP then ran DD-RSH-CAM on two of the defect's structures and on the perfect cell, with the atoms held. Those are the states that were stable in r²SCAN or might become so, and the hybrid hasn't tested any other charge. The valence-band top is the perfect cell's highest level, moved by r²SCAN's step from its k-point to the true top, and the gap of 1.9 eV is DD-RSH-CAM's by our DFT code. DD-RSH-CAM's share of exact exchange falls from 100% at short range to 7% at long range, which is the inverse of the crystal's electronic permittivity, and is half way between at 0.3 Å. In our tests DD-RSH-CAM gives Cu₂O its measured gap, but makes those of CuCl, CuBr and CuI 0.5 to 0.8 eV too wide.", "Its levels in DD-RSH-CAM aren't settled, since not every run finished soundly.", "Counting from the valence-band top, the study from r²SCAN's energies, in HSE06's gap of 1.5 eV, has (+1/0) not settled.", "These further numbers aren't settled. DD-RSH-CAM has only a state at a charge of +1, and so no level.", "The remaining notes are on the crystal's structure and ground state.", "In r²SCAN, a gap as narrow as this crystal's is often half the real one, or less."]}, "run_times": {"this_property": ["Our DFT code, r²SCAN DFPT permittivity and Born charges with their ground state (10 atoms, 384 k-points, further k-points of its own for the field's response): 31 s on 16 vCPUs (AMD EPYC).", "Our DFT code, RPA@r²SCAN dielectric matrix at one q-point with its ground state (10 atoms, 5 k-points, 880 empty bands, 150 eV screening cutoff): 17 s on 4 vCPUs (Intel Xeon).", "Our DFT code, DD-RSH-CAM single point (10 atoms, 192 k-points): 59 s on 16 vCPUs (Intel Xeon).", "Our DFT code, DD-RSH-CAM's screened stand-in single point with band energies (10 atoms, 192 k-points, bands at 3 k-points): 2.2 min on 16 vCPUs (Intel Xeon).", "Our DFT code, r²SCAN single point (10 atoms, 160 k-points): 12 s on 4 vCPUs (Intel Xeon).", "Our DFT code, HSE06 single point with band energies (10 atoms, 192 k-points, bands at 3 k-points): 3.2 min on 16 vCPUs (Intel Xeon).", "Our DFT code, r²SCAN single point with band energies (10 atoms, 192 k-points, bands at 4 k-points): 13 s on 4 vCPUs (Intel Xeon).", "Our DFT code, r²SCAN DFPT permittivity and Born charges with their ground state (10 atoms, 81 k-points): 12 min on 4 vCPUs (Intel Xeon).", "Our DFT code, r²SCAN DFPT Γ-point phonons with their ground state (10 atoms, 81 k-points): 15 min on 16 vCPUs (AMD EPYC).", "pydefect, finite-size charge corrections, 10 runs: 2 to 3 s each on 4 vCPUs (Intel Xeon), summing to 21 s.", "Its runs, timed or not, include those on the perfect crystal, and the semilocal search for the defect's structures."]}}